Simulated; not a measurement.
{"formula": "Cr2Ni3Rh3", "space_group": "Pmmm", "property": "electric field gradients and quadrupole couplings", "method": {"name": "r²SCAN", "program": "our DFT code", "known_error": "In our tests on 74 crystals, none a known magnet or with a U, 83 quadrupole couplings lay typically 10% from the measured ones, but small ones can be far off, and in four salts with nearly degenerate d orbitals Fe's Mössbauer splittings were mostly 1.6 to 3 times too large."}, "notes": ["The gradients are for atoms at rest. Vzz is the tensor's principal value of largest size. A coupling is the size of eQVzz/h, for the isotope's tabulated quadrupole moment Q (Stone, IAEA, INDC(NDS)-0833, 2021). A site's number counts its element's sites in the structure's order.", "The gradients are those of the magnetic state, whose order, uneven filling of the orbitals or slight distortion can give a site a gradient or an asymmetry that the structure's symmetry forbids. Where it makes a site's atoms differ, the largest is given. An NQR line leaves out the hyperfine field of that order, which would split it.", "The remaining notes are on the crystal's structure and ground state.", "r²SCAN puts the magnetic metals Cr, Fe and Co too low in energy beside many of their compounds, so one that has been made can seem unstable, most of all where that element is among its competing phases.", "r²SCAN can give a metal moments that are too large, or that the real one lacks, and can choose the wrong order."], "caution": "Some of these results are doubtful; see the notes after them.", "structure": {"cell": {"a": 3.695, "b": 3.735, "c": 7.209}, "sites": [["Cr", "2q", 0, 0, 0.2469], ["Ni", "1e", 0, 0.5, 0], ["Ni", "2t", 0.5, 0.5, 0.2466], ["Rh", "1b", 0.5, 0, 0], ["Rh", "1d", 0.5, 0, 0.5], ["Rh", "1g", 0, 0.5, 0.5]], "relaxed_in": "r²SCAN", "starting_structure": "a calculated one from the Alexandria database"}, "values": {"sites": {"Cr": {"Vzz_1e21_V_per_m2": -1.07, "asymmetry": 0.73, "Vzz_axis": "along c", "isotope": "53Cr", "quadrupole_coupling_size_MHz": 3.89, "highest_NQR_line_MHz": 2.11}, "Ni1": {"Vzz_1e21_V_per_m2": -1.25, "asymmetry": 0.04, "isotope": "61Ni", "quadrupole_coupling_size_MHz": 4.91, "highest_NQR_line_MHz": 2.45}, "Ni2": {"Vzz_1e21_V_per_m2": -1.6, "asymmetry": 0.63, "isotope": "61Ni", "quadrupole_coupling_size_MHz": 6.26, "highest_NQR_line_MHz": 3.33}, "Rh1": {"Vzz_1e21_V_per_m2": -4.03, "asymmetry": 0.12}, "Rh2": {"Vzz_1e21_V_per_m2": -3.38, "asymmetry": 0.57}, "Rh3": {"Vzz_1e21_V_per_m2": 2.74, "asymmetry": 0.72}}}, "ground_state": {"method": "r²SCAN", "program": "our DFT code", "energy_above_hull_meV_per_atom": 32, "magnetic_order": "ferrimagnetic"}, "notes_on_the_results": {"notes": ["By Löwdin's projections, Cr's d orbitals hold 4.98 electrons, and dxy + dx²−y² − (dxz + dyz)/2 − dz² is −0.03, with z along the axis of Vzz. These counts move charge from anions to cations, so they compare only between sites with like neighbours, and to about 0.03 electron. A positive imbalance makes Vzz more positive, but uneven p orbitals, which aren't counted, often outweigh it.", "The gradient at Ni1 and Ni2 is less sure than the known error says. In our repeats of gradients over 0.3 × 10²¹ V/m² that passed our other checks, our DFT code's and VASP's sizes differed by over a quarter at 17 of 48 sites of Ni and 12 of 44 of Ir, against 4% of all others.", "At Ni1, Ni2, Rh1, Rh2 and Rh3, a coarser mesh of k-points may change the gradient by up to a quarter, or by 0.04 × 10²¹ V/m² where it is small."]}, "run_times": {"this_property": ["Our DFT code, r²SCAN single point with electric field gradients, 2 runs (8 atoms, spin-polarised): 67 s (1,872 k-points) and 2.2 min (3,840 k-points) on 16 vCPUs (AMD EPYC).", "Our DFT code, r²SCAN single point (8 atoms, 900 k-points, spin-polarised): 51 s on 16 vCPUs (AMD EPYC).", "Together these used 67 vCPU-minutes."]}}